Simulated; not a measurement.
{"formula": "WPt5", "space_group": "Cmmm", "property": "electric field gradients and quadrupole couplings", "method": {"name": "r²SCAN", "program": "dft", "known_error": "These runs use's own PAW data, which differ from the ground state's."}, "notes": ["The gradients are for atoms at rest. Vzz is the tensor's principal value of largest size. A site's number counts its element's sites in the structure's order.", "Spin–orbit coupling is left out, which can move the gradients at and beside W and Pt. In our tests it moved some heavy elements' by next to nothing, and Bi's in Bi₂Se₃ by over half."], "caution": "Some of these results are doubtful; see the notes after them.", "values": {"sites": {"W": {"Vzz_1e21_V_per_m2": 1.45, "asymmetry": 0.59}, "Pt1": {"Vzz_1e21_V_per_m2": -10.2, "asymmetry": 0.22, "Vzz_axis": "along b"}, "Pt2": {"Vzz_1e21_V_per_m2": 7.13, "asymmetry": 0.89, "Vzz_axis": "along a"}, "Pt3": {"Vzz_1e21_V_per_m2": -2.94, "asymmetry": 0.38, "Vzz_axis": "along a"}}}, "structure": {"cell": {"a": 3.917, "b": 11.777, "c": 3.985}, "sites": [["W", "2a", 0, 0, 0], ["Pt", "2c", 0.5, 0, 0.5], ["Pt", "4i", 0, 0.3425, 0], ["Pt", "4j", 0, 0.1629, 0.5]], "relaxed_in": "r²SCAN", "starting_structure": "a calculated one from the Alexandria database"}, "ground_state": {"method": "r²SCAN", "program": "dft", "energy_above_hull_meV_per_atom": 47, "magnetic_order": "none"}, "notes_on_the_results": {"notes": ["By Löwdin's projections in the DFT code, Pt1's d orbitals hold 8.91 electrons, and dxy + dx²−y² − (dxz + dyz)/2 − dz² is −0.11, with z along the axis of Vzz; Pt2's d orbitals hold 8.95 electrons, and dxy + dx²−y² − (dxz + dyz)/2 − dz² is +0.07, with z along the axis of Vzz; Pt3's d orbitals hold 8.92 electrons, and dxy + dx²−y² − (dxz + dyz)/2 − dz² is −0.04, with z along the axis of Vzz. These counts move charge from anions to cations, so they compare only between sites with like neighbours, and to about 0.03 electron. A positive imbalance makes Vzz more positive, but uneven p orbitals, which aren't counted, often outweigh it.", "The gradient at Pt1, Pt2 and Pt3 is what is left of large parts that cancel.", "At W, a coarser mesh of k-points may change the gradient by up to a quarter, or by 0.04 × 10²¹ V/m² where it is small.", "We haven't compared a gradient at W, Pt1, Pt2 and Pt3 with measurement, so the known error doesn't cover it.", "Where the asymmetry is near 1, Vzz's sign and axis say little."]}, "run_times": {"this_property": ["r²SCAN single point with electric field gradients (6 atoms, 4,200 k-points): 68 s on 4 vCPUs (Intel Xeon).", "r²SCAN single point with electric field gradients on a coarser k-mesh as a check (6 atoms, 2,112 k-points): 95 s on 4 vCPUs (Intel Xeon).", "r²SCAN single point (6 atoms, 972 k-points): 27 s on 4 vCPUs (AMD EPYC).", "Together these used 13 vCPU-minutes."]}}